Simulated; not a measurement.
{"material": "amorphous In₄₉W₁₉Sn₁₈Zn₁₄ oxide", "nominal_atomic_percent": {"In": 17.47, "O": 64.35, "Sn": 6.42, "W": 6.77, "Zn": 4.99}, "how_its_cells_were_made": "The learned potential PET-MAD-S 1.6 cooled 6 melts of about 103 atoms (starting temperature 3100 to 3500 K) at 68 to 76 K/ps, with its pressure corrected to DFT's, to 45% of their starting temperature, and then to 300 K in a few ps. VASP, in r²SCAN+rVV10 without spin, then relaxed each glass's atoms and volume at 0 K. Springs kept the hot anions from pairing. So fast a quench leaves more disorder than a real glass has, and the composition may really crystallise or unmix.", "cell": "Number 4 of 6. One cell's values scatter about the glass's.", "atoms_in_the_cell": {"In": 18, "O": 65, "Sn": 6, "W": 7, "Zn": 5}, "structure": {"method": "A learned potential's quench, last relaxed in r²SCAN+rVV10 by our DFT code.", "cubic_cell_side_angstrom": 11.04, "positions_angstrom": {"In": [[10.91, 2.37, 9.13], [6.67, 2.62, 3.61], [3.8, 2.12, 4.8], [3.5, 8.8, 6.09], [9.28, 10.14, 10.95], [8.7, 0.64, 7.48], [9.24, 4.85, 3.81], [10.12, 5.61, 0.02], [8.11, 7.66, 5.03], [1.08, 3.75, 2.59], [6.92, 9.18, 8.08], [7.75, 4.03, 8.99], [0.86, 8.29, 0.57], [0.29, 9.66, 8.27], [6.52, 0.13, 1.26], [3.35, 10.13, 2.69], [0.8, 10.98, 5.28], [5.24, 8.52, 0.08]], "O": [[2.56, 8.29, 1.83], [8.4, 0.93, 0.54], [1.66, 7.46, 5.22], [5.03, 3.97, 4.8], [3.29, 7.25, 7.54], [4.04, 10.94, 4.48], [10.97, 7.64, 7.82], [5.6, 8.03, 9.14], [10.11, 3.49, 10.62], [6.78, 0.18, 8.26], [6.4, 4.47, 2.42], [1.19, 6.13, 0.06], [5.44, 10.89, 10.42], [10.66, 0.23, 6.9], [2.77, 0.52, 1.18], [7.38, 3.58, 0.16], [8.36, 6.74, 3.16], [4.42, 4.58, 0.8], [9.87, 7.78, 0.28], [1.42, 10.24, 3.51], [3.01, 4.9, 9.21], [9.23, 10.07, 8.89], [4.21, 2.14, 10.3], [0.34, 5.12, 7.0], [3.75, 8.18, 4.03], [6.04, 7.0, 1.47], [6.86, 9.07, 4.08], [7.23, 0.41, 3.3], [3.78, 6.89, 10.74], [5.17, 9.6, 1.84], [1.91, 1.8, 5.65], [2.14, 3.69, 0.58], [2.66, 4.44, 5.71], [1.34, 2.88, 7.81], [0.13, 10.3, 0.71], [5.44, 9.43, 6.51], [2.88, 2.7, 3.01], [1.64, 9.1, 9.84], [7.38, 9.16, 0.27], [7.6, 4.02, 5.0], [7.94, 10.91, 5.66], [9.67, 9.17, 4.84], [9.32, 5.48, 9.14], [5.98, 5.35, 9.88], [8.59, 2.96, 2.94], [4.07, 0.88, 7.85], [10.34, 4.73, 1.97], [6.22, 2.64, 8.65], [0.11, 2.07, 1.74], [7.53, 5.18, 7.21], [4.98, 5.04, 7.2], [9.08, 2.52, 8.19], [6.15, 6.55, 5.01], [8.06, 5.94, 0.55], [1.98, 10.06, 6.81], [10.13, 0.62, 3.89], [5.42, 1.8, 2.01], [1.0, 0.66, 9.23], [0.12, 3.72, 4.6], [2.21, 5.62, 2.98], [5.79, 1.65, 5.31], [8.93, 9.59, 2.29], [0.29, 7.56, 2.79], [9.54, 6.17, 5.43], [8.13, 7.88, 7.12]], "Sn": [[8.19, 7.74, 1.5], [4.64, 6.31, 8.68], [5.98, 10.71, 5.05], [9.46, 6.36, 7.4], [9.31, 2.63, 1.18], [3.68, 2.36, 1.19]], "W": [[5.28, 1.2, 9.11], [6.39, 5.04, 0.76], [6.18, 4.96, 5.81], [2.84, 5.31, 10.91], [1.91, 7.32, 3.42], [1.16, 3.75, 6.14], [8.84, 10.46, 3.92]], "Zn": [[1.48, 6.79, 7.13], [1.86, 10.85, 10.7], [2.16, 0.97, 7.63], [5.5, 7.84, 3.23], [0.58, 0.34, 2.23]]}}, "density": {"method": "The volume that VASP's r²SCAN+rVV10 gave after the learned potential's quench.", "known_error": "It was 4% from the measured density (root mean square) in 45 oxide glasses and dense films.", "g_per_cm3": 6.7}, "thermal_conductivity": {"method": "Calculated by the harmonic theory of Allen and Feldman, in r²SCAN+rVV10 without spin, by our plane-wave PAW DFT code. That relaxed the cell's atoms again at its volume, to 0.003 eV/Å, and found its force constants by perturbation theory, at 500 eV and Γ. They were interpolated to 4×4×4 wavevectors, with the long-ranged forces of the Born charges. A mode's diffusivity sums its couplings to the others by the heat flux, and we gave that sum's delta function a Gaussian's standard deviation of 0.97 meV, which is four spacings of the lower half of the modes. The modes have Bose–Einstein statistics, and the structure is frozen at every temperature. Anharmonicity, the long free paths of sound waves, any electrons' heat and a film's interfaces are left out.", "known_error": "It usually reads low, and it failed its check on films. For about 55 bulk oxide glasses at room temperature, it gave a median 0.8 of the measured value, and 0.65 to 1.1 for eight in ten. About a quarter of those were measured as diffusivities, which we multiplied by our own heat capacities. For 19 oxide and nitride films the median was 0.8 too, but that range was 0.5 to 1.6, and it predicted the changes between one laboratory's films no better than assuming none. In–Zn and In–Ga–Zn oxides read 0.45 to 0.75, and no oxide of Hf or Zr could be checked. Other temperatures are nearly unchecked, and the cold values can be much lower still, as Si₃N₄'s was at 100 K.", "at_300_k_w_per_m_k": 0.682, "along_x_y_and_z_at_300_k_w_per_m_k": [0.664, 0.677, 0.706], "by_temperature_w_per_m_k": {"100 K": 0.393, "150 K": 0.508, "200 K": 0.587, "250 K": 0.643, "300 K": 0.682, "400 K": 0.732, "500 K": 0.76, "600 K": 0.776}}, "dielectric_response": {"method": "Perturbation theory in r²SCAN+rVV10 by our DFT code, on a shifted 2×2×2 mesh, with the ions' part from the harmonic modes at Γ. One soft mode can dominate that part in a cell.", "known_error": "These weren't themselves checked against measurements. In 356 oxide cells both constants were a median 2% above those of a method in VASP, whose static constant erred by about 25% against measured oxides. That one was 1.6 to 1.8 times too high for five of nine films with much La or Zr, and only 0.4 to 0.6 of the four highest measured constants, those of Nb₂O₅, SrTa₂O₆, LaLuO₃ and a bismuth borate.", "electronic_dielectric_constant": 4.23, "static_dielectric_constant": 17.2, "mean_born_charges_e": {"In": 3.41, "O": -2.1, "Sn": 4.21, "W": 5.48, "Zn": 2.24}}, "run_times": ["r²SCAN+rVV10 relaxation, perturbation theory with a field and Allen–Feldman sums in our DFT code (101 atoms): 672 s on 16 vCPUs (AMD EPYC)."]}